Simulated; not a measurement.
{"formula": "GaF2", "space_group": "C2/c", "property": "band gap", "method": {"name": "HSE06, without phonons or spin–orbit coupling, but for the values that name the coupling", "program": "dft", "known_error": "In our tests on 31 oxides and halides of Zn, Cd, Ga, In, Ge, Sn or Sb, HSE06's gap was nearly always narrower than the measured one, by 0.55 eV on average."}, "notes": ["Coordinates of k are in the reciprocal axes of the conventional cell."], "structure": {"cell": {"a": 12.691, "b": 4.897, "c": 5.381, "beta": 106.69}, "sites": [["Ga", "4c", 0.25, 0.25, 0], ["Ga", "4e", 0, 0.2469, 0.25], ["F", "8f", 0.1085, 0.1079, 0.9306], ["F", "8f", 0.2063, 0.4526, 0.681]], "relaxed_in": "r²SCAN", "starting_structure": "a calculated one from the Alexandria database"}, "values": {"band_gap_eV": 3.67, "gap_type": "direct", "valence_top_at": "zone-boundary point k = (1, 0, 0)", "conduction_bottom_at": "zone-boundary point k = (1, 0, 0)", "least_direct_gap_eV": 3.67, "band_gap_with_spin_orbit_eV": 3.67}, "ground_state": {"method": "r²SCAN", "program": "dft", "energy_above_hull_meV_per_atom": 96, "band_gap_eV": 3.04, "magnetic_order": "none"}, "notes_on_the_results": {"notes": ["Spin–orbit coupling doesn't change the gap in r²SCAN on this structure, and so is taken not to change HSE06's."]}, "run_times": {"this_property": ["HSE06 single point (12 atoms, 32 k-points): 7 s on 16 vCPUs (AMD EPYC).", "r²SCAN+SOC single point with band energies (12 atoms, 60 k-points, with a search for the band edges over many further k-points): 13 s on 16 vCPUs (AMD EPYC).", "Together these used 5.3 vCPU-minutes.", "Of these, the runs added for a study of the band edges with spin–orbit coupling (methods run: r²SCAN+SOC) used 3.5 vCPU-minutes.", "A calculation may also rest on runs that weren't added for it."]}}